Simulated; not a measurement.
{"formula": "La2BiSe", "space_group": "R-3m", "property": "electric field gradients and quadrupole couplings", "method": {"name": "r²SCAN+rVV10", "program": "dft", "known_error": "In our tests on 74 crystals, 83 quadrupole couplings of various elements lay typically 10% from the measured ones, and within 25% four times in five, though small ones can be far off."}, "notes": ["The gradients are for atoms at rest. Vzz is the tensor's principal value of largest size. A coupling is the size of eQVzz/h, for the isotope's tabulated quadrupole moment Q (Stone, IAEA, INDC(NDS)-0833, 2021, and for Bi arXiv:2503.19488). The gradients are calculated with harder PAW data than usual, which can change the gradients at elements other than Bi by about a tenth.", "Spin–orbit coupling is left out, which can move the gradients at and beside Bi. In our tests it moved some heavy elements' by next to nothing, and Bi's in Bi₂Se₃ by over half."], "caution": "Some of these results are doubtful; see the notes after them.", "values": {"sites": {"La": {"Vzz_1e21_V_per_m2": 1.08, "asymmetry": 0.0, "isotope": "139La", "quadrupole_coupling_size_MHz": 5.4, "highest_NQR_line_MHz": 1.16}, "Bi": {"Vzz_1e21_V_per_m2": 3.39, "asymmetry": 0.0, "Vzz_axis": "along c", "isotope": "209Bi", "quadrupole_coupling_size_MHz": 34.6, "highest_NQR_line_MHz": 5.76}, "Se": {"Vzz_1e21_V_per_m2": -2.42, "asymmetry": 0.0}}}, "structure": {"cell": {"a": 4.505, "c": 21.919}, "sites": [["La", "6c", 0, 0, 0.2446], ["Bi", "3a", 0, 0, 0], ["Se", "3b", 0, 0, 0.5]], "relaxed_in": "r²SCAN+rVV10", "starting_structure": "a calculated one from the Alexandria database"}, "ground_state": {"method": "r²SCAN+rVV10", "program": "dft", "energy_above_hull_meV_per_atom": 22, "magnetic_order": "none"}, "notes_on_the_results": {"notes": ["By Löwdin's projections, Bi's p orbital along the axis of Vzz holds 1.28 electrons, and the two across it 1.27 each on average. These counts move charge from anions to cations, so they compare only between sites with like neighbours, and to about 0.03 electron. In our tests an imbalance of under 0.2 electron followed the gradient poorly.", "At La and Se, a coarser mesh of k-points may change the gradient by up to a quarter, or by 0.04 × 10²¹ V/m² where it is small."]}, "run_times": {"this_property": ["r²SCAN+rVV10 single point with electric field gradients, 2 runs (4 atoms, 800 eV cutoff): 26 s (2,916 k-points) and 53 s (8,788 k-points) on 16 vCPUs (AMD EPYC).", "r²SCAN+rVV10 single point (4 atoms, 1,728 k-points): 23 s on 4 vCPUs (AMD EPYC).", "Together these used 23 vCPU-minutes."]}}